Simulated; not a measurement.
{"formula": "Cs2RhSe2", "space_group": "Immm", "property": "magnetic ground state among collinear orders", "method": {"name": "r²SCAN+rVV10", "program": "dft", "known_error": "On metals with no moment on V to Ni or in an f shell in our tests, it told rightly whether a magnet has a net moment or is an antiferromagnet in 4 of 7, gave moments to 7 of 18 that have no magnetic order, and made weak magnets' moments several times too large. Its competing phases and elements may have used any of our builds. Put on one zero, their energies agreed within 0.13 meV per atom in nine of ten, but about one magnetic run in fifty ended in another state."}, "notes": ["The moments are spins alone, and a site's is that within a sphere whose radius is about 0.4 of its atom's shortest bond.", "r²SCAN+rVV10 can give a metal moments that are too large, or that the real one lacks, and can choose the wrong order."], "caution": "Some of these results are doubtful; see the notes after them.", "structure": {"cell": {"a": 3.818, "b": 7.807, "c": 10.576}, "sites": [["Cs", "4i", 0, 0, 0.3096], ["Rh", "2b", 0, 0.5, 0.5], ["Se", "4g", 0, 0.2027, 0]], "relaxed_in": "r²SCAN+rVV10", "starting_structure": "a calculated one from the Alexandria database"}, "values": {"magnetic_order": "ferromagnetic", "kind_of_order_is_decided_in_this_method": false, "net_moment_μB_per_formula_unit": 1.0, "magnetisation_T": 0.074, "site_moments_μB": {"Rh": 0.64, "Se": 0.08}, "spin_polarisation_at_fermi_level_percent": -77, "whole_band_gap_of_the_insulating_spin_eV": 1.6, "list_of_orders": [{"order": "spins opposed in none of the Rh–Rh pairs at 3.82 Å and half at 6.84 Å", "energy_meV_per_magnetic_atom": -1.3}, {"order": "parallel spins", "energy_meV_per_magnetic_atom": 0}, {"order": "spins opposed in none of the Rh–Rh pairs at 3.82 Å and all at 6.84 Å", "energy_meV_per_magnetic_atom": 1.1}, {"order": "spins opposed in half of the Rh–Rh pairs at 3.82 Å and 1/4 at 6.84 Å", "energy_meV_per_magnetic_atom": 9.3}]}, "ground_state": {"method": "r²SCAN+rVV10", "program": "dft", "energy_above_hull_meV_per_atom": 41}, "notes_on_the_results": {"notes": ["By their coarse meshes of k-points, the list's energies can be several meV off.", "The polarisation is averaged over about 0.1 eV, and is negative since it favours the minority spin.", "The magnetic order is undecided, since the lowest states are too close to rank with confidence. One of them has opposed spins and no net moment, and the values are for another.", "No state is clearly lower than this one, of those found from six collinear starts. The list's distances and energies, per Rh, are from rougher runs with fewer k-points, on the structure relaxed from parallel spins. With the full k-points, and relaxed only where that promised a gain, the best other state lies 0.2 meV per Rh lower. That is so slight that parallel spins are shown by convention. The list leaves out the state without moments, which lies at +63.", "It is a half-metal, with its gap in the majority spin. The polarisation's average reaches an edge of that gap, so the polarisation isn't a half-metal's 100% in the other spin, and the crystal may only be near one.", "The ground state's bands, in r²SCAN+rVV10, touch or overlap only slightly, and that functional can close a real gap.", "The ground state leaves out spin–orbit coupling, which is strong on Rh, and can change or remove the moments, and with them the order and any gap."]}}